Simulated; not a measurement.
{"formula": "Sr2RuGa", "space_group": "R3m", "property": "magnetic ground state among collinear orders", "method": {"name": "r²SCAN+rVV10", "program": "dft", "known_error": "On metals with no moment on V to Ni or in an f shell in our tests, it told rightly whether a magnet has a net moment or is an antiferromagnet in 4 of 7, gave moments to 7 of 18 that have no magnetic order, and made weak magnets' moments several times too large. Its competing phases and elements may have used any of our builds. Put on one zero, their energies agreed within 0.13 meV per atom in nine of ten, but about one magnetic run in fifty ended in another state."}, "notes": ["The moments are spins alone, and a site's is that within a sphere whose radius is about 0.4 of its atom's shortest bond."], "caution": "Some of these results are doubtful; see the notes after them.", "values": {"magnetic_order": "antiferromagnetic", "kind_of_order_is_decided_in_this_method": true, "net_moment_μB_per_formula_unit": 0.0, "site_moments_μB": {"Ru": [0.1, -0.1]}, "list_of_orders": [{"order": "the ground state's order (spins opposed in 2/3 of the Ru–Ru pairs at 4.26 Å)", "energy_meV_per_magnetic_atom": -16.6}, {"order": "parallel spins", "energy_meV_per_magnetic_atom": -3.7}, {"order": "no moments", "energy_meV_per_magnetic_atom": 0}]}, "structure": {"cell": {"a": 4.265, "c": 24.538}, "sites": [["Sr", "3a", 0, 0, 0], ["Sr", "3a", 0, 0, 0.1712], ["Ru", "3a", 0, 0, 0.4187], ["Ga", "3a", 0, 0, 0.7523]], "relaxed_in": "r²SCAN+rVV10", "starting_structure": "a calculated one from the Alexandria database"}, "ground_state": {"method": "r²SCAN+rVV10", "program": "dft", "energy_above_hull_meV_per_atom": 59}, "notes_on_the_results": {"notes": ["By their coarse meshes of k-points, the list's energies can be several meV off.", "Spins are opposed in 2/3 of the Ru–Ru pairs at 4.27 Å. The spins form alternating (101) layers, 3.7 Å apart. Only some starts reach its moments, and DFT often gives such a metal moments that the real one lacks, so this one's may not be real.", "This is the lowest state found from five collinear starts. The list's distances and energies, per Ru, are from rougher runs with fewer k-points, on the structure relaxed from parallel spins. With the two compared states relaxed and with the full k-points, this state lies 15.1 meV per Ru below the state without moments.", "In its magnetic order, a distortion strains the crystal by up to 0.2%, which is averaged out in the structure that is given."]}}